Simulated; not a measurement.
{"formula": "CaY2Ru", "space_group": "P4/mmm", "property": "Bader charges", "method": {"name": "r²SCAN, with Bader's analysis of the density", "program": "our DFT code", "known_error": "In our tests on over 100 crystals, our DFT code's and VASP's mean charges of an element differed by 0.01 e in the median, and by about 0.3 e at most, in perchlorates, where our DFT code's match a calculation with all the electrons."}, "notes": ["A Bader charge is not an oxidation state: in a salt it's usually smaller, and in an alloy it also counts how the atoms share the space.", "Our own script averages the atoms' charges, and gives any maximum of the density on a bond between two like atoms of a non-metal or metalloid to those atoms.", "Electrons between the atoms, as in an electride, count as an atom's unless the density has a maximum there."], "caution": "Some of these results are doubtful; see the notes after them.", "values": {"mean_charges_e": {"Ca": null, "Y": 0.79, "Ru": -2.38}, "mean_basin_volumes_Å3": {"Ca": 21.9, "Y": 28.1, "Ru": 34.0}, "electrons_outside_the_atoms_per_formula_unit": null}, "structure": {"cell": {"a": 3.444, "c": 9.643}, "sites": [["Ca", "1a", 0, 0, 0], ["Y", "2h", 0.5, 0.5, 0.3309], ["Ru", "1b", 0, 0, 0.5]], "relaxed_in": "r²SCAN", "starting_structure": "a calculated one from the Alexandria database"}, "ground_state": {"method": "r²SCAN", "program": "our DFT code", "energy_above_hull_meV_per_atom": 32, "magnetic_order": "none"}, "notes_on_the_results": {"notes": ["The density has maxima away from the nuclei, whose 0.15 electrons per formula unit belong to no atom.", "Some are so faint that a small change of the density could remove them. Ca has +0.96 e with them and about +0.81 without, so its charge is not settled."]}, "run_times": {"this_property": ["Our DFT code, r²SCAN single point with Bader charges (4 atoms, 1,960 k-points): 21 s on 4 vCPUs (AMD EPYC)."]}}